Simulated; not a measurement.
{"formula": "PtCuAl", "space_group": "Fdd2", "property": "optical response and colour of a metal", "method": {"name": "r²SCAN", "program": "dft", "known_error": "In our tests on 21 metals, its reflectance near 633 nm missed the measured one by 4 percentage points in the median, but by 19 to 28 in copper, TiN and AuAl₂, and in an earlier test by 38 in VN."}, "notes": ["The spectrum is that of independent particles, without local fields or spin–orbit coupling. The free electrons' damping isn't calculated, but taken as 0.1 eV. The transitions between bands are smeared by 0.1 eV, and their lifetimes, which would smooth peaks and dips, are left out.", "A reflectance is a flat surface's at normal incidence, and the colour is that of its mirror reflection in daylight. They and ε are means over polarisations. The film is free-standing and has that mean ε, and the sunlight is AM1.5G. The sphere is far smaller than the wavelength, and a value for a range is a mean over photon energy.", "r²SCAN puts the filled d bands of Cu too high, so any transitions from them begin too low, in a true metal by some tenths of an eV.", "The lowest plasmon is taken as the first energy at which ε₁ rises through zero with an ε₂ under 2, or under 5 if that zero is sharp. The strongest peak of energy loss can lie far higher. Over 8 eV ε₁ often grazes zero, so the plasmon can be many eV wide, and another zero could have counted. Its energy hasn't been tested against measurement."], "values": {"unscreened_plasma_energy_of_free_electrons_eV": 4.79, "least_unscreened_plasma_energy_over_polarisations_eV": 3.19, "polarisation_of_plasmon_and_onset": "along c", "lowest_plasmon_eV": 18.74, "interband_onset_eV": null, "reflectance_percent": {"450 nm": 50, "550 nm": 52, "633 nm": 57, "650 nm": 58}, "permittivity_at_633_nm": {"ε1": -4.1, "ε2": 20}, "interband_ε2": {"0.5 eV": 19, "0.75 eV": 27, "1 eV": 32, "1.25 eV": 34, "1.5 eV": 31, "2 eV": 19, "3 eV": 11, "5 eV": 8.1}, "plasmonic_quality_−ε1/ε2_at_633_nm": 0.21, "colour_CIELAB": {"L*": 78, "a*": 3, "b*": 4, "C*": 5}, "sunlight_absorbed_by_an_opaque_piece_percent": 42, "daylight_through_a_10_nm_film_percent": 27, "width_of_hyperbolic_range_eV": 0.13, "absorption_of_a_small_sphere_in_water_um2_per_um3": {"400 to 700 nm": 18, "700 to 1350 nm": 5.0}, "mean_interband_ε2_from_800_to_2500_nm": 30}, "structure": {"cell": {"a": 4.696, "b": 8.809, "c": 7.837}, "sites": [["Pt", "8a", 0, 0, 0], ["Cu", "8a", 0, 0, 0.3355], ["Al", "8a", 0, 0, 0.6662]], "relaxed_in": "r²SCAN", "starting_structure": "a calculated one from the Alexandria database"}, "ground_state": {"method": "r²SCAN", "program": "dft", "energy_above_hull_meV_per_atom": 75, "magnetic_order": "none"}, "notes_on_the_results": {"notes": ["The free electrons' plasma energy is 4.79 eV (5.3 along a, 3.2 along b and 5.6 along c). The plasmon is given for light polarised along c, where the crystal conducts best. That polarisation's ε₁ first rises through zero at 1.10 eV, but with an ε₂ of 28 that is too damped to count as a plasmon. The lowest zero that is sharp, or has little loss, is the plasmon at 18.74 eV.", "Up to 8 eV, the mean ε₂ of the transitions between bands has a local peak of 34 at 1.3 eV. For light polarised along c, the ε₂ of the transitions between bands is already over 1 at 0.3 eV, the lowest energy that is looked at, so no onset is given. A clear window, in which it stays under 1 just above the plasmon, is looked for only where the plasmon lies under 5 eV.", "At 633 nm, depending on the polarisation, it reflects 54% along a, 62% along b and 57% along c, a contrast of 8 points.", "The absorption of a small sphere of it in water has no strong, clear peak between 0.5 and 5 eV, but rises to 56 μm² per μm³ by 5 eV. The sphere's plasmon needs ε₁ near −3.5 and a small ε₂.", "From 0.59 eV to 0.72 eV the crystal is hyperbolic: ε₁ is negative for one polarisation and positive for another, and in both larger in size than ε₂. The loss matters least at 0.68 eV, where ε is −38 + 52i along a, 36 + 23i along b and −30 + 18i along c. Its lower end is set by the positive ε₁, and just beyond it ε is 20 + 21i along b. Its upper end is set by the negative ε₁, and just beyond it ε is −19 + 19i along c."]}, "run_times": {"this_property": ["r²SCAN single point with independent-particle optics (6 atoms, 720 k-points, 180-point k-mesh for the optics, 78 bands, k·p interpolation between the k-points): 2.0 min on 4 vCPUs (Intel Xeon)."]}}